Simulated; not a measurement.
{"formula": "NaEuW2O8", "space_group": "I-4", "property": "effective masses", "method": {"name": "r²SCAN without spin–orbit coupling or phonons, as the bare bands' conductivity masses, averaged over each edge's carriers at 300 K", "program": "The DFT code and BoltzTraP2 26.3.1"}, "notes": ["A carrier's mass is the harmonic mean over directions.", "The distance to the next band is the least at one k-point, among the states within 0.1 eV of the edge.", "A density-of-states mass is that of one band with both spins which would hold as many carriers.", "Spin–orbit coupling on its heavy atoms can change the masses markedly.", "The moments are held in their order, which a real crystal may have lost at 300 K. Another order, even of nearly the same energy, can halve or double a heavy mass.", "Values are capped at 50 mₑ. A heavier mass is only rough, and the interpolation's noise can make it far too light.", "The remaining notes are on the crystal's structure and ground state.", "r²SCAN puts Eu's filled 4f levels too high, which narrows the gap of a compound of divalent Eu or closes it, and its volume can be 5% too small. It also binds trivalent Eu too weakly, by about 0.6 eV for each Eu atom beyond its usual error, in our test against measurement.", "Beside the open 4f shell of trivalent Ce, Eu or Yb, the gap in r²SCAN usually opens at the 4f levels, and was 4 to 8 times too narrow in our tests on five oxides.", "r²SCAN can choose the wrong magnetic order, or give one to a crystal that really has none."], "caution": "Some of these results are doubtful; see the notes after them.", "structure": {"cell": {"a": 5.256, "c": 11.28}, "sites": [["Na", "2a", 0, 0, 0], ["Eu", "2c", 0, 0.5, 0.25], ["W", "2b", 0, 0, 0.5], ["W", "2d", 0, 0.5, 0.75], ["O", "8g", 0.149, 0.2387, 0.4108], ["O", "8g", 0.1599, 0.7398, 0.8344]], "relaxed_in": "r²SCAN", "starting_structure": "a guess, made by putting other elements into a known structure and scaling its cell"}, "values": {"electron_mass_mₑ": 34, "electron_masses_by_direction_mₑ": {"in the ab plane": 25, "along c": "over 50"}, "electron_density_of_states_mass_mₑ": 14, "effective_density_of_conduction_states_at_300_K_per_cm3": 1.4e+21, "conduction_bottom_at": "Γ", "distance_to_the_next_conduction_band_of_its_spin_eV": 3.76, "distance_to_the_conduction_bottom_of_the_other_spin_eV": 3.67, "hole_mass_mₑ": 4.3, "hole_masses_by_direction_mₑ": {"in the ab plane": 3.2, "along c": 12}, "hole_density_of_states_mass_mₑ": 3.9, "effective_density_of_valence_states_at_300_K_per_cm3": 1.9e+20, "valence_top_at": "Γ", "distance_to_the_next_valence_band_of_its_spin_eV": 0.0, "distance_to_the_valence_top_of_the_other_spin_eV": 0.12}, "ground_state": {"method": "r²SCAN", "program": "dft", "energy_above_hull_meV_per_atom": 0, "magnetic_order": "ferromagnetic", "kind_of_order_is_decided_in_this_method": false}, "notes_on_the_results": {"notes": ["Electrons, whose edge lies at Γ: 25.3 mₑ in the ab plane and 120 along c, with a harmonic mean of 34.3. Their density-of-states mass, that of one band with both spins which would hold as many carriers as all their valleys do, is 14.5 mₑ. At the edge's own wavevector, the next band of its spin lies 3.82 eV higher. Among the states within 0.1 eV of the edge, that vertical distance falls to about 3.76 eV. The other spin's edge lies about 3.67 eV higher.", "Two bands of one spin meet at the valence top, to within 5 meV.", "The gap of these bands, 0.58 eV, is well under HSE06's, 3.11, so their edges may be other states than the real ones, or have other shapes.", "The remaining notes are on the crystal's structure and ground state.", "Its Eu has a moment of about 6 μB, which marks it as trivalent, or nearly so. The real trivalent ion has no moment in its ground state, since its orbital moment, which is left out here, cancels its spin. r²SCAN also puts its one empty majority-spin 4f level at or just above the Fermi level, which closes any real gap or makes it far too narrow.", "The magnetic order is undecided, since the lowest states are too close to rank with confidence."], "on_the_method": {"known_error": "We have no test on magnets or on bands as narrow as its electrons' and holes', whose masses depend strongly on the functional, and whose real carriers often hop as small polarons."}}, "run_times": {"this_property": ["r²SCAN single point with band energies, 5 runs (12 atoms, 256 k-points, spin-polarised): from 19 s (bands at 15 k-points) to 46 s (bands at 208 k-points) on 16 vCPUs (Intel Xeon), summing to 2.9 min.", "BoltzTraP2, band interpolation and Boltzmann transport (12 atoms, 12 bands, 266 irreducible k-points): 10 s on 4 vCPUs (AMD EPYC).", "Together these used 47 vCPU-minutes."]}}